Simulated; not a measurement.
{"formula": "CaNb2O6", "space_group": "Pbcn", "property": "relaxed structure and ground state", "method": {"name": "SCAN", "program": "VASP 6.6.1", "in_general": "The crystal is relaxed with density functional theory in VASP, a plane-wave PAW code, using SCAN, a meta-GGA functional, with spin. DFT starts from a learned potential's guess (PET-MAD or PET-OMat) where that lies near the starting structure, and from the starting structure too where the guess goes far. A few collinear magnetic orders are tried wherever a moment survives, and the relaxation keeps the starting symmetry unless such an order lowers it. All this is at 0 K, for perfectly ordered crystals, without zero-point energy, spin–orbit coupling, a Hubbard U or long-range dispersion forces. VASP gives the energies, forces and stresses, and our own optimiser moves the atoms and the cell, with the stress corrected for the finite cutoff."}, "values": {"volume_Å3_per_atom": 12.45, "density_g_per_cm3": 4.77, "formation_energy_eV_per_atom": -3.154, "band_gap_eV": 4.19, "least_direct_gap_eV": 4.26, "magnetic_order": "none"}, "structure": {"cell": {"a": 14.964, "b": 5.743, "c": 5.214}, "sites": [["Ca", "4c", 0, 0.2251, 0.25], ["Nb", "8d", 0.1649, 0.3131, 0.6951], ["O", "8d", 0.0885, 0.0955, 0.591], ["O", "8d", 0.0988, 0.4311, 0.9836], ["O", "8d", 0.2427, 0.3609, 0.3698]], "relaxed_in": "SCAN", "starting_structure": "a measured one from the Crystallography Open Database", "before_relaxation": {"space_group": "Pbcn", "cell": {"a": 14.926, "b": 5.752, "c": 5.204}, "sites": [["Ca", "4c", 0, 0.2244, 0.25], ["Nb", "8d", 0.1653, 0.3166, 0.7013], ["O", "8d", 0.0893, 0.0997, 0.596], ["O", "8d", 0.1003, 0.428, 0.9944], ["O", "8d", 0.2424, 0.3649, 0.3734]]}}, "measured": ["Measured at an unlisted temperature: a = 14.926 Å, b = 5.752 Å and c = 5.204 Å (Cummings and Simonsen, American Mineralogist 55, 90, 1970; COD 9000191). The relaxed volume is 0.3% larger. In the measured cell, the relaxed fractional coordinates put every atom within 0.07 Å of its measured place."], "notes_on_the_results": {"notes": ["Relaxed CaNb₂O₆: space group Pbcn, 36 atoms in the primitive cell, 12.45 Å³ per atom, 4.77 g/cm³", "Neighbours: Ca has 8 O (6 at 2.34 to 2.41 and 2 at 2.75 Å). Nb has 6 O (5 at 1.78 to 2.09 and 1 at 2.39 Å) [NbO₆ octahedron, uneven bonds, angles 71 to 104°]. O1 has 1 Nb at 1.78 Å and 2 Ca at 2.34 and 2.41 Å. O2 has 2 Nb at 1.92 and 2.09 Å (115° apart) and 2 Ca at 2.35 and 2.75 Å. O3 has 3 Nb (1 at 1.93, 1 at 2.08 and 1 at 2.39 Å, the nearest two 136° apart). The shortest Nb–Nb distance is 3.38 Å, Ca–Nb 3.43 Å and Ca–Ca 3.67 Å.", "Formation energy: −3.154 eV per atom, from fcc Ca (space group Fm-3m), bcc Nb (space group Im-3m) and O₂ molecules.", "Magnetism: no moments survive from a start with parallel spins.", "Band gap (SCAN): 4.19 eV, indirect, from a point near k = (0, 0, 0.31) to Γ. The least direct gap is 4.26 eV, at Γ. Here k is in the reciprocal axes of the conventional cell."]}, "run_times": {"this_calculation": ["VASP, SCAN single point (36 atoms, 12 k-points, spin-polarised, light settings): 27 min on 4 vCPUs (Intel Xeon).", "VASP, SCAN single point (36 atoms, 50 k-points): 8.7 min on 16 vCPUs (Intel Xeon).", "The learned potential PET-OMat, finite-difference Hessian to precondition DFT's relaxation (36 atoms): 17 s on 4 vCPUs (AMD EPYC).", "VASP, SCAN relaxation (36 atoms, 12 k-points, 8 steps): 16 min on 16 vCPUs (Intel Xeon).", "VASP, SCAN single point with band energies (36 atoms, 24 k-points, bands at 59 k-points): 26 min on 16 vCPUs (AMD EPYC).", "Together these used 15 vCPU-hours."]}}